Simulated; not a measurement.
{"material": "amorphous SiO₂/largely crystalline HfO₂ with an oxide layer of 75% La and 25% Mg", "family": "dipole layers between amorphous silica and largely crystalline hafnia", "design": {"dopant": "La", "codopant": "Mg", "share": 25}, "added_cations_1e14_per_cm2": {"La": 5.44, "Mg": 1.81}, "method": "Learned potentials made this structure. NEP89 quenched the two films, and PET-MAD relaxed them, and then, with every mass set to 25 u, melted the middle of the stack at 5000 K, held it at 3200 K for 4.5 ps, cooled it to 1400 K in 9 ps and then to 100 K, and relaxed it. r²SCAN at 500 eV (PAW, Γ point, dipole correction) then relaxed it for up to 12 steps, towards 0.12 eV/Å. Atoms tagged 0 stayed where the potentials put them, and those tagged 2 moved as one body. The undoped stacks' and crystalline oxides' values were calculated beforehand in the DFT code, with the same PAW files. A threshold shift is the vacuum step of a blank, which is the same stack with a layer of HfO₂, less this stack's.", "check_against_measurements": "This method missed its check: for six elements, differences between mean shifts were 0.32 V off, where 0.25 was allowed and predicting no change gives 0.44. That supports a large change's direction, and not its size. The other quantities are unchecked.", "limits": "There is no silicon channel, gate metal or fixed charge, and the layer was put at the interface by hand. The potentials have no explicit long-range electrostatics. PET-MAD's energies favour large dipoles more than r²SCAN's do, so it probably exaggerates differences between layers. The slab's free faces can set its gap. The melt's height is fixed by an assumed volume for each oxide, which the added thickness mostly repeats.", "note": "This is one small glass. Its step scatters from glass to glass by 0.6 to 1.2 V, depending on the layer, so only the mean of many is a prediction. A state's shares are as the DFT code divides it among the atoms, and another division would give other shares.", "zero_of_the_shifts": "The blank only adds HfO₂ to HfO₂, which should shift nothing, yet its vacuum step lies 0.26 ± 0.05 V from that of the stack with no layer, for an unknown cause. So the zero of these shifts is unsure by about that much, and those from the blank were mostly more negative than the measured ones.", "threshold_shift_of_all_cells_V": {"mean": -0.544, "standard_error": 0.069, "cells": 126, "mean_from_the_stack_with_no_layer": -0.279}, "r2SCAN": {"vacuum_step_hafnia_less_silica_eV": -1.946, "slab_gap_eV": 3.198, "highest_filled_state_shares": {"O": 0.95, "Si": 0.02, "Hf": 0.0, "La": 0.01, "Mg": 0.02}, "lowest_empty_state_shares": {"O": 0.39, "Si": 0.0, "Hf": 0.61, "La": 0.0, "Mg": 0.0}, "threshold_shift_V": 0.286, "largest_force_left_eV_per_angstrom": 0.102, "dopants": {"La": {"effective_coordination_number": 5.07, "oxygen_bond_angstrom": 2.39, "share_of_its_oxygens_on_Si": 0.57, "share_of_its_oxygens_on_Hf": 0.54}, "Mg": {"effective_coordination_number": 3.94, "oxygen_bond_angstrom": 1.949, "share_of_its_oxygens_on_Si": 0.75, "share_of_its_oxygens_on_Hf": 0.12}}, "Si_O_Si_bridges": 40, "oxygens_on_one_Si": 16, "O_O_bonds": 0}, "structure_from_the_learned_potentials": {"cell_angstrom": [10.5, 10.5, 29.0], "elements": "O O O O O O Si O O O O Si O Si O O O O O O Si Si O O O Si O O Si Si O O Si O O O Si Si O O O Si O Si O Si O O O O O Si Si Si O O Si Si O Si O Si O Si O O O Si O O O Si O Hf Hf O O Hf O Hf Hf O O Hf O O Hf O O O O O Hf Hf Hf O O O O O O Hf O Hf O O O Hf O Hf O Hf Hf Hf O O Hf O O O O O O Hf O O O O O O O O Hf O O O Hf Hf O O Hf Hf O O O La O O La O O La O O La Mg O Mg La O O La O", "tags": "0111001010010010101010111001010000101100101101000110011100100100110111011222112211222222211111112221222212221112211111212111122211211221212221111111111111111111111", "positions_angstrom": [[5.513, 0.102, 5.606], [9.73, 0.474, 9.833], [10.317, 6.241, 12.31], [6.458, 6.919, 10.219], [1.048, 9.253, 6.37], [4.401, 6.578, 8.495], [4.416, 3.544, 9.813], [0.268, 1.223, 5.565], [9.024, 3.665, 15.997], [9.171, 1.807, 7.552], [7.974, 6.078, 5.437], [8.102, 10.115, 16.063], [6.774, 4.021, 6.416], [9.333, 6.546, 8.179], [4.579, 4.792, 10.849], [2.059, 8.61, 8.684], [9.876, 8.64, 11.362], [5.366, 3.629, 8.497], [9.547, 6.56, 9.783], [2.837, 3.448, 9.057], [5.274, 7.58, 9.414], [8.251, 4.642, 6.216], [4.684, 2.231, 10.647], [5.147, 6.623, 14.141], [1.418, 9.027, 14.477], [6.03, 10.327, 8.621], [4.247, 4.987, 6.453], [6.404, 10.47, 10.193], [10.263, 1.562, 8.704], [2.533, 8.401, 10.181], [8.074, 7.434, 7.624], [4.642, 2.486, 6.198], [9.298, 1.867, 5.931], [9.106, 3.44, 5.494], [0.25, 0.388, 12.323], [2.879, 0.58, 6.106], [2.708, 9.969, 14.577], [0.859, 4.98, 12.798], [4.71, 0.629, 8.08], [7.489, 8.835, 5.51], [4.038, 9.218, 15.003], [4.408, 0.924, 6.49], [1.555, 7.23, 10.744], [1.805, 0.473, 11.853], [7.22, 0.104, 7.567], [9.019, 4.636, 14.646], [5.75, 8.758, 8.383], [9.016, 5.047, 7.605], [2.831, 7.26, 6.549], [2.084, 1.917, 11.218], [2.083, 9.786, 10.852], [1.318, 0.357, 6.486], [1.547, 7.996, 7.276], [1.688, 3.197, 10.226], [2.011, 5.541, 13.73], [1.319, 4.314, 11.374], [7.268, 7.373, 6.191], [4.265, 6.544, 6.873], [8.257, 0.049, 12.018], [5.257, 3.793, 6.884], [1.049, 0.831, 8.023], [6.65, 10.203, 11.798], [5.643, 7.14, 6.23], [7.098, 10.354, 5.955], [2.863, 0.309, 13.078], [4.092, 8.155, 10.454], [0.276, 7.023, 7.559], [9.63, 10.279, 11.275], [5.944, 0.782, 12.776], [0.272, 2.873, 9.49], [8.124, 0.929, 5.293], [10.462, 7.155, 10.957], [5.547, 4.899, 19.984], [0.348, 2.04, 23.276], [0.349, 7.295, 23.274], [5.601, 3.193, 23.698], [5.593, 1.07, 16.174], [9.028, 3.728, 18.323], [9.103, 8.444, 23.699], [9.1, 9.88, 22.17], [0.337, 1.041, 19.544], [9.081, 10.113, 19.983], [2.094, 8.442, 23.7], [7.348, 7.296, 23.279], [7.348, 0.79, 21.69], [3.848, 0.79, 21.687], [2.099, 4.629, 22.177], [5.599, 8.444, 23.707], [9.099, 6.002, 23.648], [5.498, 7.477, 19.589], [2.094, 4.915, 20.04], [2.085, 10.145, 20.08], [3.961, 2.115, 15.986], [2.035, 8.824, 18.421], [7.509, 0.936, 19.524], [9.106, 4.87, 20.013], [7.352, 3.517, 21.883], [3.849, 6.042, 21.692], [0.352, 6.033, 21.695], [0.336, 4.855, 18.115], [0.35, 3.507, 21.885], [3.848, 7.292, 23.279], [5.596, 0.752, 23.644], [2.098, 9.877, 22.169], [4.12, 2.47, 18.264], [0.349, 8.757, 21.876], [2.102, 6.0, 23.649], [5.6, 4.633, 22.173], [9.347, 9.065, 16.214], [3.707, 0.937, 19.56], [6.392, 8.72, 12.361], [5.598, 9.881, 22.175], [9.103, 4.631, 22.176], [7.293, 6.47, 19.536], [2.282, 3.423, 16.305], [7.706, 4.354, 13.739], [3.834, 6.378, 19.545], [5.63, 0.123, 19.802], [2.097, 3.189, 23.705], [9.332, 6.162, 14.986], [3.849, 3.515, 21.888], [3.511, 7.612, 17.688], [2.11, 7.466, 19.916], [5.636, 3.945, 18.125], [0.233, 2.374, 17.845], [9.098, 0.75, 23.643], [3.85, 8.764, 21.89], [0.348, 0.783, 21.691], [7.392, 5.084, 18.034], [9.145, 2.185, 19.755], [7.348, 6.043, 21.695], [2.026, 2.181, 19.701], [9.258, 8.761, 18.327], [9.099, 3.192, 23.702], [5.597, 6.002, 23.647], [3.482, 10.277, 17.982], [7.349, 2.046, 23.272], [0.359, 6.246, 19.604], [7.348, 8.764, 21.888], [2.098, 0.748, 23.641], [3.848, 2.042, 23.273], [2.047, 3.705, 18.331], [7.485, 7.855, 18.034], [0.427, 10.169, 18.094], [0.417, 7.597, 18.0], [3.618, 5.64, 15.411], [2.406, 0.779, 15.526], [4.341, 2.655, 14.123], [0.337, 2.032, 15.587], [5.259, 3.907, 16.168], [9.154, 7.391, 19.87], [6.761, 2.27, 14.537], [6.913, 9.264, 15.402], [3.725, 5.032, 18.016], [5.441, 9.07, 17.432], [4.293, 1.752, 12.403], [8.648, 0.897, 15.257], [5.605, 8.56, 14.1], [9.912, 8.106, 14.197], [7.825, 10.444, 17.689], [7.095, 2.56, 18.414], [6.065, 5.858, 12.128], [10.362, 4.01, 13.749]]}, "structure_after_r2SCAN": {"cell_angstrom": [10.5, 10.5, 29.0], "elements": "O O O O O O Si O O O O Si O Si O O O O O O Si Si O O O Si O O Si Si O O Si O O O Si Si O O O Si O Si O Si O O O O O Si Si Si O O Si Si O Si O Si O Si O O O Si O O O Si O Hf Hf O O Hf O Hf Hf O O Hf O O Hf O O O O O Hf Hf Hf O O O O O O Hf O Hf O O O Hf O Hf O Hf Hf Hf O O Hf O O O O O O Hf O O O O O O O O Hf O O O Hf Hf O O Hf Hf O O O La O O La O O La O O La Mg O Mg La O O La O", "tags": "0111001010010010101010111001010000101100101101000110011100100100110111011222112211222222211111112221222212221112211111212111122211211221212221111111111111111111111", "positions_angstrom": [[5.513, 0.102, 5.606], [9.683, 0.5, 9.81], [10.211, 6.352, 12.272], [6.46, 6.942, 10.19], [1.048, 9.253, 6.37], [4.401, 6.578, 8.495], [4.411, 3.552, 9.806], [0.268, 1.223, 5.565], [8.75, 4.036, 15.885], [9.171, 1.807, 7.552], [7.974, 6.078, 5.437], [7.905, 10.587, 15.829], [6.774, 4.021, 6.416], [9.333, 6.546, 8.179], [4.533, 4.792, 10.851], [2.059, 8.61, 8.684], [9.818, 8.717, 11.312], [5.366, 3.629, 8.497], [9.543, 6.594, 9.772], [2.837, 3.448, 9.057], [5.265, 7.59, 9.399], [8.251, 4.642, 6.216], [4.69, 2.218, 10.598], [4.925, 7.021, 14.06], [1.383, 9.093, 14.505], [6.03, 10.327, 8.621], [4.247, 4.987, 6.453], [6.428, 10.515, 10.176], [10.263, 1.562, 8.704], [2.526, 8.444, 10.181], [8.074, 7.434, 7.624], [4.642, 2.486, 6.198], [9.298, 1.867, 5.931], [9.106, 3.44, 5.494], [0.227, 0.421, 12.292], [2.879, 0.58, 6.106], [2.562, 10.183, 14.535], [0.739, 5.099, 12.726], [4.71, 0.629, 8.08], [7.489, 8.835, 5.51], [3.938, 9.562, 15.037], [4.408, 0.924, 6.49], [1.527, 7.317, 10.793], [1.766, 0.526, 11.784], [7.22, 0.104, 7.567], [8.846, 4.94, 14.511], [5.75, 8.758, 8.383], [9.016, 5.047, 7.605], [2.831, 7.26, 6.549], [2.056, 1.996, 11.228], [2.079, 9.874, 10.762], [1.318, 0.357, 6.486], [1.547, 7.996, 7.276], [1.662, 3.258, 10.207], [1.896, 5.684, 13.624], [1.219, 4.379, 11.339], [7.268, 7.373, 6.191], [4.265, 6.544, 6.873], [8.239, 0.131, 12.044], [5.257, 3.793, 6.884], [1.049, 0.831, 8.023], [6.64, 10.275, 11.779], [5.643, 7.14, 6.23], [7.098, 10.354, 5.955], [2.824, 0.308, 12.99], [4.084, 8.163, 10.458], [0.276, 7.023, 7.559], [9.582, 10.346, 11.254], [5.852, 0.793, 12.759], [0.258, 2.884, 9.475], [8.124, 0.929, 5.293], [10.424, 7.241, 10.932], [5.292, 5.505, 19.736], [0.091, 2.686, 23.033], [0.092, 7.941, 23.032], [5.344, 3.84, 23.455], [5.382, 1.514, 16.166], [8.763, 4.303, 18.102], [8.846, 9.091, 23.456], [8.843, 10.526, 21.928], [0.078, 1.64, 19.323], [8.847, 10.722, 19.753], [1.837, 9.089, 23.458], [7.091, 7.943, 23.036], [7.091, 1.437, 21.447], [3.591, 1.437, 21.445], [1.842, 5.275, 21.935], [5.342, 9.09, 23.464], [8.842, 6.649, 23.405], [5.269, 8.067, 19.357], [1.85, 5.532, 19.804], [1.824, 10.748, 19.837], [3.687, 2.456, 15.877], [1.791, 9.432, 18.183], [7.257, 1.526, 19.27], [8.836, 5.497, 19.768], [7.095, 4.163, 21.64], [3.592, 6.688, 21.45], [0.095, 6.68, 21.452], [0.094, 5.451, 17.879], [0.093, 4.154, 21.642], [3.591, 7.939, 23.036], [5.339, 1.399, 23.402], [1.841, 10.524, 21.926], [3.906, 3.069, 18.126], [0.092, 9.404, 21.633], [1.845, 6.647, 23.406], [5.343, 5.28, 21.93], [9.176, 9.579, 15.97], [3.462, 1.538, 19.34], [6.428, 8.773, 12.318], [5.341, 10.528, 21.932], [8.846, 5.278, 21.934], [7.061, 7.05, 19.286], [2.042, 3.756, 16.161], [7.538, 4.692, 13.588], [3.589, 6.986, 19.299], [5.379, 0.703, 19.583], [1.84, 3.836, 23.463], [9.18, 6.46, 14.855], [3.592, 4.162, 21.646], [3.269, 8.209, 17.519], [1.858, 8.085, 19.696], [5.381, 4.528, 17.854], [-0.015, 2.982, 17.714], [8.841, 1.396, 23.4], [3.593, 9.411, 21.647], [0.091, 1.43, 21.448], [7.131, 5.667, 17.77], [8.869, 2.78, 19.546], [7.091, 6.689, 21.452], [1.778, 2.776, 19.504], [9.027, 9.35, 18.118], [8.842, 3.838, 23.46], [5.34, 6.648, 23.404], [3.198, 10.948, 17.716], [7.092, 2.693, 23.029], [0.122, 6.85, 19.358], [7.091, 9.411, 21.645], [1.84, 1.394, 23.398], [3.591, 2.689, 23.031], [1.787, 4.266, 18.125], [7.28, 8.429, 17.802], [0.185, 10.807, 17.818], [0.192, 8.2, 17.773], [3.325, 6.246, 15.303], [2.14, 1.067, 15.31], [4.157, 2.724, 13.989], [0.094, 2.319, 15.536], [4.951, 4.32, 15.919], [8.926, 8.003, 19.652], [6.479, 2.65, 14.404], [6.701, 9.72, 15.255], [3.469, 5.611, 17.767], [5.225, 9.679, 17.24], [4.201, 1.755, 12.317], [8.41, 1.355, 14.985], [5.454, 8.93, 13.979], [9.773, 8.388, 14.076], [7.669, 11.011, 17.446], [6.827, 3.147, 18.198], [5.899, 6.068, 12.142], [10.187, 4.211, 13.699]]}, "run_times": ["melt and quench of 2 cells with the learned potential PET-MAD, 64 runs (163 atoms): 2,056 to 5,463 s each on 4 vCPUs (AMD EPYC, Intel Xeon).", "r²SCAN relaxation, 126 runs (163 atoms): 130 to 1,142 s each on 16 vCPUs (AMD EPYC, Intel Xeon).", "HSE06 single point, 4 runs (163 atoms): 418 to 1,018 s each on 16 vCPUs (AMD EPYC, Intel Xeon)."]}